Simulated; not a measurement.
{"formula": "Mg3Ag2Al", "space_group": "Fd-3m", "property": "optical response and colour of a metal", "method": {"name": "r²SCAN", "program": "dft", "known_error": "In our tests on 21 metals, its reflectance near 633 nm missed the measured one by 4 percentage points in the median, but by 19 to 28 in copper, TiN and AuAl₂, and in an earlier test by 38 in VN."}, "notes": ["The spectrum is that of independent particles, without local fields or spin–orbit coupling. The free electrons' damping isn't calculated, but taken as 0.1 eV. The transitions between bands are smeared by 0.1 eV, and their lifetimes, which would smooth peaks and dips, are left out.", "A reflectance is a flat surface's at normal incidence, and the colour is that of its mirror reflection in daylight. They and ε are means over polarisations. The film is free-standing and has that mean ε, and the sunlight is AM1.5G. The sphere is far smaller than the wavelength, and a value for a range is a mean over photon energy. The dip is the lowest clear local minimum from 390 to 750 nm, and its place is only rough.", "r²SCAN puts the filled d bands of Ag too high, so any transitions from them begin too low, in a true metal by some tenths of an eV.", "The lowest plasmon is taken as the first energy at which ε₁ rises through zero with an ε₂ under 2, or under 5 if that zero is sharp. The strongest peak of energy loss can lie far higher. Over 8 eV ε₁ often grazes zero, so the plasmon can be many eV wide, and another zero could have counted. Its energy hasn't been tested against measurement."], "caution": "The crystal's structure or ground state is in some doubt; see the notes after the results.", "values": {"unscreened_plasma_energy_of_free_electrons_eV": 3.29, "lowest_plasmon_eV": 10.02, "interband_onset_eV": null, "reflectance_percent": {"450 nm": 74, "550 nm": 78, "633 nm": 79, "650 nm": 79}, "permittivity_at_633_nm": {"ε1": -28, "ε2": 25}, "dip_in_reflectance": {"wavelength_nm": 460, "reflectance_percent": 73}, "interband_ε2": {"0.5 eV": 93, "0.75 eV": 94, "1 eV": 79, "1.25 eV": 64, "1.5 eV": 53, "2 eV": 23, "3 eV": 8.7, "5 eV": 1.9}, "plasmonic_quality_−ε1/ε2_at_633_nm": 1.1, "colour_CIELAB": {"L*": 91, "a*": 0, "b*": 3, "C*": 3}, "sunlight_absorbed_by_an_opaque_piece_percent": 24, "daylight_through_a_10_nm_film_percent": 17, "absorption_of_a_small_sphere_in_water_um2_per_um3": {"400 to 700 nm": 9.8, "700 to 1350 nm": 2.3}, "mean_interband_ε2_from_800_to_2500_nm": 77}, "structure": {"origin_choice": 2, "cell": {"a": 12.212}, "sites": [["Mg", "48f", 0.4279, 0.125, 0.125], ["Ag", "32e", 0.2134, 0.2134, 0.2134], ["Al", "16c", 0, 0, 0]], "relaxed_in": "r²SCAN", "starting_structure": "a guess, made by putting other elements into another crystal's structure, and relaxing or resizing it with learned potentials"}, "ground_state": {"method": "r²SCAN", "program": "dft", "energy_above_hull_meV_per_atom": 0, "magnetic_order": "none"}, "notes_on_the_results": {"notes": ["The mean ε₁ first rises through zero at 0.36 eV, but with an ε₂ of 104 that is too damped to count as a plasmon. The lowest zero that is sharp, or has little loss, is the plasmon at 10.02 eV.", "The mean ε₂ of the transitions between bands is already over 1 at 0.3 eV, the lowest energy that is looked at, so no onset is given. A clear window, in which it stays under 1 just above the plasmon, is looked for only where the plasmon lies under 5 eV.", "The absorption of a small sphere of it in water has no strong, clear peak between 0.5 and 5 eV, but rises to 275 μm² per μm³ by 5 eV. The sphere's plasmon needs ε₁ near −3.5 and a small ε₂.", "The remaining notes are on the crystal's structure and ground state.", "Learned potentials relaxed some other structures of this formula and put them higher, and DFT didn't calculate them, so one may still be lower."]}, "run_times": {"this_property": ["r²SCAN single point with independent-particle optics (24 atoms, 5×5×5 k-mesh, 275 bands, k·p interpolation between the k-points): 81 s on 4 vCPUs (AMD EPYC)."]}}